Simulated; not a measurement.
{"property": "formation energy and charge levels of a defect in a 2D semiconductor or insulator", "host": "monolayer MoS₂ (2H) under 2% biaxial compression", "formula": "MoS2", "defect": "an adatom of Na", "symbol": "Na_ad", "series": ["Adatoms on monolayer MoS₂ under 2% biaxial compression, with what is put in changing", "Na_ad in monolayer MoS₂, with the biaxial strain changing"], "method": "Plane-wave PAW DFT in our DFT code, on a free-standing monolayer that repeats only in its plane, with no symmetry and no vibrations. r²SCAN+rVV10 made 70 rough relaxations in a cell of 48 sites at one k-point, from different sites, remade bonds, random moves and net spins, and from the lowest neutral shapes among 120 relaxations in a learned potential. The search had no starts from the learned potential PET-MAD. In 3,051 other cases its starts gave a neutral form over 0.1 eV (4% of a typical gap) below the other first starts' in 1.0%, and such a form of another defect in 2.4%. That test covered only neutral states. r²SCAN+rVV10 relaxed the lowest few at each charge in the main cell of 108 sites at Γ, and HSE06, which has no dispersion here, relaxed the lowest few of those, and each charge's shape at the next. r²SCAN+rVV10 also tried HSE06's lowest. rev-vdW-DF2 relaxed only r²SCAN+rVV10's lowest, or failing that HSE06's. Each of these three functionals has its own lattice, which is strained and held. Forces were brought under 0.025 eV/Å. The charges from −2 to +2 were tried. The screened hybrid is a single point on HSE06's structure. It is r²SCAN with a share of exact exchange that follows the sheet's calculated screening, from 6% at short range to 100% at long range. Spin–orbit coupling is only in the values that name it, which are single points with any moment along the normal. Each listed charge's lowest state in the main cell was tested by our DFT code's search for lower electronic states. A charged cell is corrected to a lone defect by our own form of the dielectric-slab correction (after Komsa and others, Phys. Rev. X 4, 031044), with r²SCAN+rVV10's static polarisabilities and the far atoms' potentials.", "lab_check_and_known_error": "This kind missed its lab check for levels, sites and ionisation energies, and passed it for the type of doping. The levels were measured by tunnelling in Mo and W dichalcogenides on substrates, while these sheets are free, and are themselves uncertain by 0.1 to 0.35 eV. With spin–orbit shifts added, HSE06's one-electron levels missed 21 measured depths by 0.30 eV on average (14% of the gap, against a mark of 10%), mostly by being shallower, and ordered 87% of clearly different pairs rightly. Its charge transition levels missed 12 by 0.29 eV (15%), the screened hybrid's by 0.27 (14%), and both ordered only 55% rightly. HSE06 had the measured type of doping in 24 of 26 cases, and the site, shape or spin in 10 of 14, some of them measured on thicker crystals, and two hosts' ionisation energies missed by 3% on average. Before doubtful measurements were set aside those were 25 of 29, 10 of 15 and, for three hosts, 6%. No formation energy was checked against a measurement. In r²SCAN+rVV10, and mostly in Mo and W dichalcogenides, a cell about twice as large moved formation energies and levels by 0.02 eV on average (under 1% of the mean energy or gap), though a shallow carrier's can move by 0.2. In that functional VASP repeated 49 formation energies to 0.02 eV on average (0.7% of their mean size), and 99 levels to under 0.01 eV (0.3% of the gap). In 59 cases from across this kind, a search with three times the starts found an HSE06 state that was over 0.1 eV lower (4% of a typical gap) at 10 of 195 charges, by up to 0.85 eV, though at none in a Mo or W dichalcogenide.", "definitions": "A defect counts as named while its guests stay near their sites and no other atom leaves its own by most of a bond. Other defects of the same atoms, such as swaps, weren't searched in full. Charge transition levels are thermodynamic, between the lowest shapes and spins found at each charge, and include the weakly screened energy of charging a sheet in vacuum. Of the band gaps, only the screened hybrid's and G₀W₀'s have that energy too, so a level just beyond another method's edge (a negative depth) can be inside a free sheet's gap. The screened hybrid's depths can be a few tenths of an eV too large, as its gap is mostly wider than G₀W₀'s and lacks spin–orbit coupling. A substrate or a dielectric would narrow the gap, and make donors and acceptors shallower. A carrier spreads over the cell if its mean weight on the outer half of the atoms is over 60% of that on all. A charge that is only such a carrier isn't counted, and a method that doesn't hold a charge has no value for its levels. A defect that is positive at mid-gap acts as a donor, and one that is negative as an acceptor, while a neutral one may still be a deep trap. There two charges are given where a level lies within 0.1 eV, and a neutral defect's spread carrier counts as given up. The screening length is 2π times the in-plane polarisability. One-electron levels are Kohn–Sham eigenvalues above that method's valence band, aligned by the far atoms with no charge correction. They're among the ten bands on either side of the last filled one, less those that spread over the cell. Without spin or spin–orbit coupling each holds two electrons. HSE06's solid reservoirs have r²SCAN+rVV10's cells, which are scaled to its own minimum unless they hold layers, chains or molecules. In a limit that is rich in one of the host's elements, the monolayer sets the other's, and no further compound is considered. A method in which the monolayer is unstable against its elements has no such limits. Heights count from the bent sheet, and nearest atoms are in Å from the defect's middle, with z along the normal. Moments are Hirshfeld's. A small v is a vacancy.", "notes": ["At the charge +2, r²SCAN+rVV10 didn't hold a further hole at the defect.", "At the charge -2, r²SCAN+rVV10 didn't hold a further electron at the defect."], "host_values": {"lattice_constants_Å": {"HSE06": [3.087], "r²SCAN+rVV10": [3.109], "rev-vdW-DF2": [3.107]}, "bonds_in_HSE06_Å": {"Mo–S": [2.37]}, "band_gap_eV": {"HSE06": 2.5, "screened hybrid": 3.01, "r²SCAN+rVV10": 2.03, "rev-vdW-DF2": 1.81, "r²SCAN+rVV10 with spin–orbit coupling": 1.92}, "valence_band_from_the_vacuum_eV": {"HSE06": -6.28, "screened hybrid": -6.58, "r²SCAN+rVV10": -6.1, "rev-vdW-DF2": -6.07, "r²SCAN+rVV10 with spin–orbit coupling": -6.03}, "static_screening_length_in_r²SCAN+rVV10_Å": 41.1, "formation_energy_eV_per_formula_unit": {"HSE06": -2.88, "r²SCAN+rVV10": -2.73, "rev-vdW-DF2": -2.64}}, "formation_energy_when_neutral_eV": {"caution": "Some of these results are doubtful; see the notes after them.", "from bcc Na": {"HSE06": 0.07, "r²SCAN+rVV10": -0.23, "rev-vdW-DF2": -0.21}, "notes_on_the_results": {"caution": ["In r²SCAN+rVV10 a carrier spreads over the cell, unlike in HSE06."]}}, "energy_released_as_the_free_neutral_atom_joins_the_sheet_eV": {"HSE06": 0.98, "r²SCAN+rVV10": 1.37, "rev-vdW-DF2": 1.22}, "charge_with_the_Fermi_level_at_mid_gap": {"HSE06": "+1", "screened hybrid": "+1", "r²SCAN+rVV10": "+1", "rev-vdW-DF2": "+1"}, "charges_stable_within_the_gap": {"HSE06": [1, 0], "screened hybrid": [1, 0]}, "charge_transition_levels": [{"transition": "(+1/0)", "caution": "Some of these results are doubtful; see the notes after them.", "from_the_vacuum_eV": {"HSE06": -4.37, "screened hybrid": -4.44, "r²SCAN+rVV10": -4.54, "rev-vdW-DF2": -4.74, "r²SCAN+rVV10 with spin–orbit coupling": -4.55}, "above_the_valence_band_eV": {"HSE06": 1.91, "screened hybrid": 2.13, "r²SCAN+rVV10": 1.56, "rev-vdW-DF2": 1.33, "r²SCAN+rVV10 with spin–orbit coupling": 1.48}, "below_the_conduction_band_eV": {"HSE06": 0.59, "screened hybrid": 0.88, "r²SCAN+rVV10": 0.47, "rev-vdW-DF2": 0.48, "r²SCAN+rVV10 with spin–orbit coupling": 0.44}, "notes_on_the_results": {"caution": ["In r²SCAN+rVV10 and r²SCAN+rVV10 with spin–orbit coupling a carrier spreads over the cell, unlike in HSE06."]}}, {"transition": "(0/-1)", "caution": "Some of these results are doubtful; see the notes after them.", "from_the_vacuum_eV": {"HSE06": -3.55}, "above_the_valence_band_eV": {"HSE06": 2.74}, "below_the_conduction_band_eV": {"HSE06": -0.24}, "notes_on_the_results": {"caution": ["The defect overlaps its images, so this value depends on the cell's size."]}}], "agreement_of_the_methods": "HSE06, r²SCAN+rVV10 and rev-vdW-DF2 disagree on the sign of the formation energy from the elements, and span 0.30 eV, or 130% of the largest. HSE06, screened hybrid, r²SCAN+rVV10 and rev-vdW-DF2 agree on its charge at mid-gap. From the vacuum, the 4 functionals' (+1/0) levels span 0.37 eV, or 15% of HSE06's gap.", "states": [{"charge": 1, "method": "HSE06", "net_spin_μB": 0, "structure": "One Na lies 2.20 Å beyond the sheet's outer plane of atoms, in line with a site of Mo along the normal, with 3 S at 2.84 Å and 1 Mo at 3.76 Å.", "Bader_charges_e": ["Na +0.92"], "one_electron_levels_in_the_gap_eV": {"HSE06": ["2.36: empty, 49% on Mo, 46% on S, 5% on Na"], "r²SCAN+rVV10 with spin–orbit coupling": []}, "charge_correction_eV": 1.09, "nearest_atoms": ["Na 0.00 0.00 3.79", "S 1.56 -0.90 1.59", "S 0.00 1.80 1.59", "S -1.56 -0.90 1.59", "Mo 0.00 0.00 0.02"], "next_states_found": [{"higher_by_eV": {"HSE06": 0.03}, "net_spin_μB": 0, "structure": "One Na lies 2.23 Å beyond the sheet's outer plane of atoms, in a hollow, with 3 S at 2.86 Å."}]}, {"charge": 0, "method": "HSE06", "net_spin_μB": 1, "structure": "One Na lies 2.15 Å beyond the sheet's outer plane of atoms, in line with a site of Mo along the normal, with 3 S at 2.79 Å and 1 Mo at 3.72 Å.", "largest_moments_μB": ["Mo 0.26", "Na 0.06"], "Bader_charges_e": ["Na +0.87"], "one_electron_levels_in_the_gap_eV": {"HSE06": ["2.12: up, filled, 52% on Mo, 41% on S, 7% on Na"], "r²SCAN+rVV10 with spin–orbit coupling": []}, "nearest_atoms": ["Na 0.00 0.00 3.74", "S -1.55 -0.89 1.60", "S 0.00 1.79 1.60", "S 1.56 -0.89 1.60", "Mo 0.00 0.00 0.02"], "next_states_found": [{"higher_by_eV": {"HSE06": 0.02}, "net_spin_μB": 1, "structure": "One Na lies 2.19 Å beyond the sheet's outer plane of atoms, in a hollow, with 3 S at 2.81 Å."}]}, {"charge": -1, "method": "HSE06", "net_spin_μB": 0, "structure": "One Na lies 2.19 Å beyond the sheet's outer plane of atoms, in a hollow, with 3 S at 2.79 Å.", "Bader_charges_e": ["Na +0.77"], "one_electron_levels_in_the_gap_eV": {"HSE06": ["2.17: filled, 46% on Mo, 45% on S, 9% on Na"]}, "charge_correction_eV": 0.56, "nearest_atoms": ["Na 0.00 0.00 3.78", "S 1.53 0.88 1.62", "S -1.53 0.88 1.62", "S 0.00 -1.77 1.62", "Mo 0.00 1.76 0.03", "Mo 1.53 -0.89 0.03", "Mo -1.53 -0.89 0.03", "S 0.00 3.57 1.59", "S 3.10 -1.79 1.59", "S -3.10 -1.79 1.59"], "next_states_found": [{"higher_by_eV": {"HSE06": 0.02}, "net_spin_μB": 0, "structure": "One Na lies 2.14 Å beyond the sheet's outer plane of atoms, in line with a site of Mo along the normal, with 3 S at 2.73 and 2.79 (×2) Å and 1 Mo at 3.70 Å."}]}], "lowest_neutral_shapes_of_the_search": [{"method": "r²SCAN+rVV10, roughly, in the small cell", "above_the_lowest_eV": 0.0, "net_spin_μB": 1, "structure": "One Na lies 2.07 Å beyond the sheet's outer plane of atoms, in line with a site of Mo along the normal, with 3 S at 2.74 (×2) and 2.76 Å and 1 Mo at 3.64 Å."}, {"method": "r²SCAN+rVV10, roughly, in the small cell", "above_the_lowest_eV": 0.02, "net_spin_μB": 1, "structure": "One Na lies 2.10 Å beyond the sheet's outer plane of atoms, in a hollow, with 3 S at 2.75 (×2) and 2.76 Å."}], "run_times": ["r²SCAN+rVV10 single point in our DFT code (48 atoms): 12 s on 4 vCPUs (AMD EPYC).", "r²SCAN+rVV10 rough relaxations of the search, up to eight in turn, in our DFT code, 14 runs (49 atoms): 92 to 6,974 s each on 4 vCPUs (AMD EPYC 9755).", "relaxations with a learned potential, and not DFT (49 atoms): 5 s on one shared H100.", "r²SCAN+rVV10 single point in our DFT code, 4 runs (108 to 109 atoms): 25 to 115 s each on 16 vCPUs (AMD EPYC, AMD EPYC 9755).", "r²SCAN+rVV10 relaxation in our DFT code, 12 runs (109 atoms): 59 to 1,103 s each on 16 vCPUs (AMD EPYC 9755).", "HSE06 single point in our DFT code (108 atoms): 11 s on one H200.", "HSE06 relaxation in our DFT code, 6 runs (109 atoms): 11 to 24 s each on one H100.", "HSE06 search for a lower electronic state in our DFT code, 6 runs (109 atoms): 32 to 45 s each on one H100.", "r²SCAN+rVV10 search for a lower electronic state in our DFT code, 4 runs (109 atoms): 322 to 484 s each on 16 vCPUs (AMD EPYC 9755).", "screened hybrid single point in our DFT code (108 atoms): 22 s on one H200.", "screened hybrid single point with a search for a lower electronic state in our DFT code, 3 runs (109 atoms): 32 to 100 s each on one H100.", "rev-vdW-DF2 single point in our DFT code (108 atoms): 20 s on 16 vCPUs (AMD EPYC).", "rev-vdW-DF2 relaxation with a search for a lower electronic state in our DFT code, 3 runs (109 atoms): 89 to 239 s each on 16 vCPUs (AMD EPYC 9755).", "r²SCAN+rVV10 spin–orbit single point in our DFT code (108 atoms): 13 s on one H200.", "r²SCAN+rVV10 spin–orbit single point with a search for a lower electronic state in our DFT code, 2 runs (109 atoms): 15 to 31 s each on one H100."]}